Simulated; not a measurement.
{"film": "amorphous In–Ga–Zn oxide (In:Ga:Zn = 1:4:1)", "defect": "one H in an oxygen vacancy", "method": "Plane-wave PAW DFT in VASP 6.6.1, with the potentials In_d, Ga_d_GW, Zn, O and H, at 450 eV, in a periodic amorphous cell of about 72 metal atoms, made self-consistent at the one k-point (¼, ¼, ¼). Each run begins with a rough one in PBEsol, which in a charged cell gives a BRMIX warning, as it starts from neutral atoms. Every run is a single point at a structure that r²SCAN relaxed in our DFT code, in a cell that a learned potential had quenched. A defect's structure is a minimum from a search about one site. It needn't be the lowest there, nor its charge the stable one. The cell has one defect for about 100 O, and a uniform background cancels any charge. Its O are matched to the perfect film's by the least movement, which also names any vacant site, and a distance from the defect is from the nearest of that site and its H. r²SCAN and LAK are meta-GGAs, and HSE06 is a screened hybrid. A hyperfine coupling, as ESR or ENDOR sees it, is between the cell's one unpaired electron and a nucleus, with the atoms at rest, scalar relativity and no spin–orbit coupling. It has an isotropic (Fermi contact) part and a dipolar one, and its principal values include both. The core's polarisation is included for O, and left out for the metals. The nuclear g-factors are 5.586 for ¹H, −0.758 for ¹⁷O, 1.231 for ¹¹⁵In, 1.344 for ⁶⁹Ga and 0.350 for ⁶⁷Zn, from PySCF's table. An atom's spin is that within its own sphere, so the atoms' spins add up to less than one, and H's small sphere holds only about 37% of a neutral H atom's. The spread is the share of the atoms over which the spin lies, by the participation ratio of their spins' sizes. The pattern's standard deviation is that in field of all the ESR lines together, resolved splittings included, from the couplings of all the cell's In, Ga and H, taken as those isotopes, over all directions, at a g of 2 and in a much greater field. It isn't one line's width, and where one nucleus gives most of it, ESR may see separate lines. In, Ga and Zn count as bonded to O within 2.65, 2.35 and 2.5 Å, and to H within 2.45, 2.2 and 2.25, and H to O within 1.3.", "film's_making": "The film is modelled by 8 cubic, periodic and stoichiometric cells of 174 atoms, with no surface and no hydrogen of their own. A learned potential cooled each from a melt, at 10 K/ps from 1,900 to 700 K, at no pressure. r²SCAN relaxed the cells to zero pressure, though a cube keeps a shear stress of about 1 GPa, and aged them: it put a vacancy (neutral, and +2) or a proton at each O, or a hydride beside each metal atom, relaxed, undid that and relaxed again, and kept any form that was over 0.04 eV lower with no O–O or metal–metal bond. A wider search can still find lower ones. A sputtered or ALD film isn't made so, and its structure may differ.", "known_errors": "Such a form is almost never the stable one, and many sites have none. Of about 2,100, 99% lay over the mean of the two neighbouring charges in HSE06, and a neutral H atom by 1.7 to 3.2 eV. In eight small radicals in r²SCAN, each element's largest principal values were on average within 3% of those of PySCF with all electrons. In another, whose spin lies in a p orbital of O, r²SCAN's isotropic part there was 50% too large, and HSE06's 4%. At a Zn with spin in its d shell, the core's term that is left out can exceed the isotropic coupling. In six defects' cells in r²SCAN, four k-points moved the largest isotropic coupling by at most 3%, though in three the gap closed, so a larger cell, which wasn't tried, might not hold the electron so. LAK's and HSE06's values are at r²SCAN's structure, and would differ at their own. No second code has repeated a film.", "lab_check": "Against the largest principal values at ten nuclei, of interstitial Zn in ZnSe, H in CaF₂, muonium in MgO and the radicals ZnH, GaO and InO, HSE06's median miss was 5%, with eight within 30%, which passes our bars of 15% and three quarters. r²SCAN's was 5%, and LAK's 6%. But the only Ga and In among them, in GaO and InO, were 46 and 68% too small in HSE06, 30 and 44% in r²SCAN, and 10 and 12% in LAK. We found no measured coupling of a vacancy, or in a film.", "series": "Hyperfine couplings: single H atoms in oxygen vacancies in amorphous In–Ga–Zn oxide (In:Ga:Zn = 1:4:1)", "cell": {"name": "cell 4, site 108", "atoms_with_no_defect": "In12 Ga48 Zn12 O102", "side_Å": 12.87, "film's_density_g/cm³": 5.53}, "charge": "0", "hydrogen_is": "H on metal", "metals_about_the_vacant_site_in_the_perfect_film": "Ga2Zn", "atoms_within_4_Å_of_the_defect_or_described_below,_by_their_numbers_in_this_cell,_xyz_in_Å": "the vacant site: -0.27 -1.18 0.04; H 173: 0.00 0.00 0.00; Ga 34: -0.07 -0.13 1.69; Zn 63: -0.74 0.02 -1.65; Ga 21: -1.38 -2.58 -0.30; O 152: 1.61 -1.00 1.67; O 163: -2.09 -1.35 -1.72; O 108: -1.79 0.71 1.71; O 80: 1.07 2.43 -0.28; O 97: -0.18 -3.57 1.35; O 102: -1.68 1.73 -1.48; O 93: 0.94 0.05 -2.71; Ga 39: 1.45 -2.83 1.64; O 157: -0.45 -3.72 -1.48; Ga 55: 2.42 1.44 -1.13; O 154: 0.30 1.50 2.85; Ga 18: -0.72 3.16 -0.63; O 160: 3.06 -0.32 -1.29; O 151: -0.41 -0.98 3.46; O 168: -3.04 -3.27 0.18; O 145: 2.40 -3.41 0.15; Ga 20: 1.35 -4.08 -1.26; O 120: -2.73 -1.96 2.58; Ga 27: 2.28 -1.27 -2.69; Ga 49: -3.26 -0.28 2.11; Ga 12: -1.47 2.38 2.61; O 104: -1.57 3.46 1.08; O 109: -4.13 -0.24 0.42; Ga 54: -3.58 -1.23 -2.81; Ga 46: -0.95 -5.04 2.15; In 6: -3.59 -5.34 -0.15", "about_this_form": ["In r²SCAN this form's highest filled level lies over the conduction edge or within 0.3 eV of it, so in a larger cell the band may take its electrons.", "The perfect film here is a lower form of the cell, to which the search for this defect led."], "electrons": "one more than O²⁻, OH⁻, H⁻ and H₂ need", "spin's_spread": {"r²SCAN": 0.024, "LAK": 0.024, "HSE06": 0.021}, "atom_with_the_most_spin_in_its_sphere": {"r²SCAN": "Ga 21", "LAK": "Ga 21", "HSE06": "Ga 21"}, "nuclei,_which_are_any_H_and_the_atoms_with_the_most_spin_or_contact_density": [{"nucleus": "¹H of atom 173", "neighbours_(and_how_many_O_each_metal_has)": "Ga at 1.70 Å (4 O), Zn at 1.81 Å (3 O); nearest O at 2.53 and 2.58 Å", "spin_in_s,_p_and_d": {"r²SCAN": "0.028 0.001 0.000", "LAK": "0.028 0.001 0.000", "HSE06": "0.025 0.001 0.000"}, "isotropic_coupling_MHz": {"r²SCAN": 111, "LAK": 113, "HSE06": 99}, "principal_values_MHz": {"r²SCAN": [107, 109, 117], "LAK": [109, 111, 119], "HSE06": [94, 96, 106]}}, {"nucleus": "⁶⁹Ga of atom 21", "neighbours": "O at 1.86, 1.89, 2.01 and 2.27 Å; nearest metal Zn at 3.00 Å", "from_the_defect_Å": 1.81, "in_the_perfect_film": "O at 1.81, 1.84, 1.86 and 1.91 Å; nearest metal Zn at 2.84 Å", "moved_from_there_Å": 0.27, "spin_in_s,_p_and_d": {"r²SCAN": "0.191 0.106 -0.001", "LAK": "0.198 0.107 -0.003", "HSE06": "0.200 0.108 0.003"}, "isotropic_coupling_MHz": {"r²SCAN": 3810, "LAK": 4015, "HSE06": 3952}, "principal_values_MHz": {"r²SCAN": [3746, 3748, 3936], "LAK": [3944, 3948, 4153], "HSE06": [3886, 3888, 4083]}}, {"nucleus": "¹⁷O of atom 97", "neighbours_(and_how_many_O_each_metal_has)": "Ga at 1.81 Å (4 O), Ga at 1.84 Å (4 O), Ga at 2.27 Å (4 O)", "from_the_defect_Å": 2.72, "in_the_perfect_film": "Ga at 1.80 Å (4 O), Ga at 1.81 Å (4 O)", "moved_from_there_Å": 0.15, "spin_in_s,_p_and_d": {"r²SCAN": "0.015 0.032 0.000", "LAK": "0.014 0.036 0.000", "HSE06": "0.015 0.032 0.000"}, "isotropic_coupling_MHz": {"r²SCAN": -137, "LAK": -138, "HSE06": -141}, "principal_values_MHz": {"r²SCAN": [-130, -131, -149], "LAK": [-131, -132, -151], "HSE06": [-134, -134, -154]}}, {"nucleus": "¹⁷O of atom 163", "neighbours_(and_how_many_O_each_metal_has)": "Ga at 1.85 Å (4 O), Zn at 1.93 Å (3 O), Ga at 2.01 Å (4 O)", "from_the_defect_Å": 2.54, "in_the_perfect_film": "Ga at 1.82 Å (4 O), Ga at 1.91 Å (4 O), Zn at 2.04 Å (5 O)", "moved_from_there_Å": 0.16, "spin_in_s,_p_and_d": {"r²SCAN": "0.012 0.030 0.000", "LAK": "0.012 0.033 0.000", "HSE06": "0.012 0.030 0.000"}, "isotropic_coupling_MHz": {"r²SCAN": -109, "LAK": -109, "HSE06": -113}, "principal_values_MHz": {"r²SCAN": [-103, -103, -121], "LAK": [-103, -103, -121], "HSE06": [-106, -107, -126]}}, {"nucleus": "⁶⁹Ga of atom 54", "neighbours": "O at 1.83, 1.85, 1.88 and 1.89 Å; nearest metal Ga at 3.02 Å", "from_the_defect_Å": 4.37, "in_the_perfect_film": "O at 1.82, 1.84, 1.89 and 1.90 Å; nearest metal Ga at 3.07 Å", "moved_from_there_Å": 0.1, "spin_in_s,_p_and_d": {"r²SCAN": "0.012 0.006 0.001", "LAK": "0.011 0.006 0.001", "HSE06": "0.011 0.006 0.001"}, "isotropic_coupling_MHz": {"r²SCAN": 234, "LAK": 218, "HSE06": 207}, "principal_values_MHz": {"r²SCAN": [230, 230, 242], "LAK": [214, 214, 228], "HSE06": [202, 203, 216]}}, {"nucleus": "⁶⁹Ga of atom 46", "neighbours": "O at 1.83, 1.84, 1.88 and 1.92 Å; nearest metal Ga at 3.10 Å", "from_the_defect_Å": 4.45, "in_the_perfect_film": "O at 1.81, 1.86, 1.89 and 1.94 Å; nearest metal Ga at 3.12 Å", "moved_from_there_Å": 0.06, "spin_in_s,_p_and_d": {"r²SCAN": "0.010 0.006 0.001", "LAK": "0.009 0.006 0.001", "HSE06": "0.009 0.006 0.001"}, "isotropic_coupling_MHz": {"r²SCAN": 196, "LAK": 179, "HSE06": 169}, "principal_values_MHz": {"r²SCAN": [192, 192, 204], "LAK": [174, 174, 188], "HSE06": [164, 165, 177]}}, {"nucleus": "¹¹⁵In of atom 6", "neighbours": "O at 2.09, 2.14, 2.15, 2.17, 2.21 and 2.27 Å; nearest metal Ga at 3.00 Å", "from_the_defect_Å": 5.32, "in_the_perfect_film": "O at 2.08, 2.15, 2.17, 2.21, 2.24 and 2.25 Å; nearest metal Ga at 3.00 Å", "moved_from_there_Å": 0.08, "spin_in_s,_p_and_d": {"r²SCAN": "0.005 0.001 0.001", "LAK": "0.004 0.001 0.001", "HSE06": "0.004 0.001 0.001"}, "isotropic_coupling_MHz": {"r²SCAN": 146, "LAK": 116, "HSE06": 120}, "principal_values_MHz": {"r²SCAN": [145, 145, 150], "LAK": [114, 115, 120], "HSE06": [118, 118, 124]}}], "ESR_pattern's_standard_deviation_mT": {"whole": {"r²SCAN": 153.6, "LAK": 161.3, "HSE06": 158.8}, "without_the_nucleus_that_adds_most": {"r²SCAN": 20.5, "LAK": 17.3, "HSE06": 16.9}}, "run_times": ["r²SCAN single point with spin, and hyperfine couplings, in VASP (174 atoms): 3,108 s on 16 vCPUs (Intel Xeon).", "LAK single point with spin, and hyperfine couplings, in VASP (174 atoms): 2,280 s on 16 vCPUs (AMD EPYC).", "HSE06 single point with spin, and hyperfine couplings, in VASP (174 atoms): 4,027 s on 32 vCPUs (AMD EPYC)."]}